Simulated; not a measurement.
{"formula": "Li3NiIn2O6", "space_group": "C2/m", "property": "altermagnetism and spin splitting", "method": {"name": "r²SCAN+U (U = 2.4 eV on Ni)", "program": "dft", "known_error": "Its classing of a given order agreed with a second analysis for all 137 antiferromagnets in our tests, so it is as sure as the calculated order and structure."}, "notes": ["These values belong to the calculated collinear order, which may well not be the real one, and another order would have others.", "In the calculated order, spins are opposed in all of the Ni–Ni pairs at 5.14 Å and in none at 5.28 Å. The real crystal's pattern can be another.", "The remaining notes are on the crystal's structure and ground state.", "In our tests on oxides, the gap in r²SCAN with a U missed measured ones by 0.5 eV on average, and was about as often too wide as too narrow.", "r²SCAN+U can choose the wrong magnetic order, or give one to a crystal that really has none."], "caution": "The crystal's structure or ground state is in some doubt; see the notes after the results.", "structure": {"cell": {"a": 5.284, "b": 9.357, "c": 5.135, "beta": 108.2}, "sites": [["Li", "2a", 0, 0, 0], ["Li", "4g", 0, 0.3542, 0], ["Ni", "2d", 0, 0.5, 0.5], ["In", "4h", 0, 0.1703, 0.5], ["O", "4i", 0.272, 0, 0.7217], ["O", "8j", 0.234, 0.3441, 0.7407]], "relaxed_in": "r²SCAN+U (U = 2.4 eV on Ni)", "starting_structure": "a calculated one from the Alexandria database"}, "values": {"is_altermagnet": false, "largest_spin_moment_within_a_sphere_μB": 1.0}, "ground_state": {"method": "r²SCAN+U", "program": "dft", "energy_above_hull_meV_per_atom": 47, "magnetic_order": "antiferromagnetic"}, "notes_on_the_results": {"notes": ["It isn't an altermagnet, since a translation takes one spin's atoms to the other's, which makes the two spins' bands the same at every k-point. None of the orders that were searched is one.", "The remaining notes are on the crystal's structure and ground state.", "Started from a learned potential's guess instead, DFT relaxes the crystal into another form, with space group C2/m and 10.19 Å³ per atom, which is 9 meV per atom lower, and which the energy above the hull doesn't count."]}}